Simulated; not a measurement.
{"formula": "Sc2TeO6", "space_group": "P4_2/mnm", "property": "point defect", "of": {"defect": "O vacancy", "site": ["O", "4f", 0.2889, 0.2889, 0]}, "method": {"name": "DD-RSH-CAM supercell at one k-point, with the atoms held where r²SCAN left them after a search in PBEsol, and corrected for its size", "program": "VASP 6.6.1, with our DFT code for the band gap and the permittivities, and pydefect 0.10.1 for the correction", "known_error": "Seven anion vacancies' levels were 0.2 eV from measured ones on average."}, "notes": ["VASP then ran DD-RSH-CAM on three of the defect's structures and on the perfect cell, with the atoms held. Those are the states that were stable in r²SCAN or might become so, and the hybrid hasn't tested any other charge. The valence-band top is the perfect cell's highest level, moved by r²SCAN's step from its k-point to the true top, and the gap of 6.0 eV is DD-RSH-CAM's by our DFT code. These values leave out spin–orbit coupling, which hardly changes the ground state's gap. DD-RSH-CAM's share of exact exchange falls from 100% at short range to 24% at long range, which is the inverse of the crystal's electronic permittivity, and is half way between at 0.3 Å.", "The remaining notes are on the crystal's structure and ground state.", "The gap in r²SCAN is typically 20 to 30% too narrow, by our tests."], "caution": "Some of these results are doubtful; see the notes after them.", "values": {"host_band_gap_eV": 5.95, "stable_charges": [2, 1, 0], "further_charges_may_be_stable": true, "transition_levels": [{"charges": "+2/+1", "above_valence_band_eV": 2.88, "below_conduction_band_eV": 3.07}, {"charges": "+1/0", "above_valence_band_eV": 2.99, "below_conduction_band_eV": 2.96}]}, "structure": {"cell": {"a": 4.739, "c": 9.46}, "sites": [["Sc", "4e", 0, 0, 0.3351], ["Te", "2a", 0, 0, 0], ["O", "4f", 0.2889, 0.2889, 0], ["O", "8j", 0.3117, 0.3117, 0.3463]], "relaxed_in": "r²SCAN", "starting_structure": "a calculated one from the Alexandria database"}, "ground_state": {"method": "r²SCAN", "program": "our DFT code", "energy_above_hull_meV_per_atom": 11, "magnetic_order": "none"}, "notes_on_the_results": {"notes": ["Charges from +2 to 0 were calculated, in a supercell of 72 atoms whose images lie 9.5 Å apart. There, at one mean-value k-point, away from Γ, VASP relaxed seven defect structures with PBEsol, and then, with r²SCAN, the best at each charge that the defect held. A relaxation stops, often at its first step in the second functional, once it is predicted to gain under 4 meV more in the first or 8 meV in the second, and that gain is counted. One that runs out of steps may have up to 50 meV left. The size correction (after Kumagai and Oba) uses a static permittivity of 14.7 to 15.6 by axis. Of two sites it is on the one that is lowest at a charge of +2, by 0.17 eV in PBEsol. Its other charges were started only there, and on another site its levels may differ.", "As the Fermi level rises through the gap, the defect's charge goes from +2 to +1, then 0. (+2/+1) lies 2.88 eV above the valence-band top and 3.07 eV below the conduction-band bottom. (+1/0) lies 2.99 eV above the valence-band top and 2.96 eV below the conduction-band bottom. No negative state was found to be stable in the gap.", "Counting from the valence-band top, the study from r²SCAN's energies, in HSE06's gap of 4.3 eV, has (+2/+1) at 1.82 eV; (+1/0) at 1.83 eV. That puts (+2/+1) 2.53 eV and (+1/0) 2.52 eV below HSE06's conduction-band bottom.", "At a charge of +2, its nearest Te (at first 1.94 Å away) moves about 0.25 Å outwards, and its 2 nearest Sc (at first 2.11 Å away) move about 0.25 Å outwards. At a charge of +1, with one unpaired electron and 94% of the atoms' spin on one Te and four O, its nearest Te (at first 1.94 Å away) moves about 0.05 Å outwards, and its 2 nearest Sc (at first 2.11 Å away) move about 0.25 Å outwards. At a charge of 0, its nearest Te (at first 1.94 Å away) moves about 0.15 Å inwards, and its 2 nearest Sc (at first 2.11 Å away) move about 0.25 Å outwards.", "At a charge of 0, DD-RSH-CAM leaves a force of 1.3 eV/Å, net of any in the perfect cell, on an atom, so that state might gain up to some tenths of an eV by relaxing.", "No run was made at a negative charge, since the search stops where PBEsol shows no level of the defect's own for more electrons, so such a state isn't ruled out.", "The charge +1 is stable by only 0.06 eV, which is within this method's error, so it may not be stable at all. In our tests on nine oxides of Zn, Cd or main-group metals, DD-RSH-CAM's gap was always wider than the measured one, by 0.7 eV on average. So this gap may be too wide, and levels may lie nearer one edge or both than is given.", "The remaining notes are on the crystal's structure and ground state.", "The crystal lies 11 meV per atom above another structure of this formula, one from the Materials Project in space group P321."]}, "run_times": {"this_property": ["Our DFT code, r²SCAN DFPT permittivity and Born charges with their ground state (18 atoms, 75 k-points, further k-points of its own for the field's response): 22 s on 16 vCPUs (Intel Xeon).", "Our DFT code, RPA@r²SCAN dielectric matrix at one q-point with its ground state (18 atoms, 4 k-points, 886 empty bands, 150 eV screening cutoff): 30 s on 16 vCPUs (Intel Xeon).", "Our DFT code, DD-RSH-CAM single point (18 atoms, 32 k-points): 41 s on 16 vCPUs (AMD EPYC).", "Our DFT code, DD-RSH-CAM's screened stand-in single point with band energies (18 atoms, 32 k-points, bands at 1 k-point): 49 s on 16 vCPUs (Intel Xeon).", "Our DFT code, r²SCAN single point (18 atoms, 75 k-points): 12 s on 4 vCPUs (Intel Xeon).", "Our DFT code, HSE06 single point with band energies (18 atoms, 32 k-points, bands at 1 k-point): 21 s on 16 vCPUs (AMD EPYC).", "Our DFT code, r²SCAN single point with band energies (18 atoms, 108 k-points, bands at 4 k-points): 21 s on 4 vCPUs (Intel Xeon).", "Our DFT code, r²SCAN DFPT Γ-point phonons, permittivity and Born charges with their ground state (18 atoms, 75 k-points, further k-points of its own for the field's response): 21 s on 16 vCPUs (AMD EPYC).", "pydefect, finite-size charge corrections, 9 runs: 2 s each on 4 vCPUs, summing to 18 s.", "Its runs, timed or not, include those on the perfect crystal, and the semilocal search for the defect's structures."]}}